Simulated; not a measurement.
{"material": "amorphous Si₈₄Sr₁₆ oxynitride with 57% N", "family": "silicate glasses and oxynitrides", "design": {"base": "Si", "second": "Sr", "second_percent": 16, "third": null, "third_percent": 0, "fourth": null, "fourth_percent": 0, "nitrogen": 57}, "nominal_atomic_percent": {"N": 33.56, "O": 25.32, "Si": 34.54, "Sr": 6.58}, "method": "One cell of this glass, which learned potentials quenched from the melt and DFT then relaxed. One cell's values scatter about the glass's. Springs kept the hot anions from pairing. So fast a quench leaves more disorder than a real glass has, and the composition may really crystallise or unmix. VASP then calculated the cells in r²SCAN+rVV10 at one k-point, without spin. A cell counts as relaxed if no force is over 0.15 eV/Å. A learned potential proposes how the ions follow a strain or a field, and directions in which it slides are pinned. That can leave one cell's modulus a fifth too high. The moduli are Voigt's averages, an upper bound. Neighbours are counted within 1.32 times the cation's usual distance to its three nearest anions, and their means are over the cations. The mean bond length averages each kind of bond's median. The formation energy is from the elements' crystals and molecules, whose runs had their own cutoff and k-meshes, with no correction. The electrons' responses are plain r²SCAN's. The spectrum is of independent electrons on a finer mesh, with the empty bands raised by HSE06's shift. Tauc's line is fitted where α is 30,000 to 200,000 per cm, and no gap is given where it ends well below the cells' lowest transitions. The index is at 633 nm, from ε∞ in a finite field, with that spectrum's dispersion.", "check_against_measurements": {"summary": "Against measurements on dense films and bulk glasses of oxides and oxynitrides, this method's mean error, and its root-mean-square error in a change, were: density 1% low and 5% (45 cases); Young's modulus 18% low and 21% (29 cases); index 1% high and 3% (34 cases); dielectric constant κ 3% low and 37% (76 cases); Tauc gap 13% low and 23% (31 cases, and 1 with no value). Over amorphous materials of all sorts, they were 1% high and 2% for 50 bond lengths, and 1% high and 13% for 53 coordination numbers. No formation energy or thermal conductivity was compared.", "properties": {"density": {"bar": "met", "least_change_taken_as_resolved": "12%"}, "Young's modulus": {"bar": "missed, with an error in a change of 21% (23% among films), against a bar of 11% and 64% for predicting no change", "least_change_taken_as_resolved": "26%"}, "refractive index": {"bar": "missed, with an error in a change of 4.1% among films, against a bar of 3.5% and 19% for predicting no change", "least_change_taken_as_resolved": "7%"}, "dielectric constant κ": {"bar": "missed, with an error in a change of 37% (45% among films), against a bar of 15% and 90% for predicting no change", "least_change_taken_as_resolved": "57%"}, "Tauc gap": {"bar": "missed, with an error in a change of 23%, against a bar of 9% and 39% for predicting no change", "least_change_taken_as_resolved": "26%"}, "mean bond length": {"bar": "missed, with an error in a change of 2.7% among films, against a bar of 2% and 22% for predicting no change", "least_change_taken_as_resolved": "4%"}, "mean coordination number": {"bar": "missed, with an error in a change of 13% (15% among films), against a bar of 10% and 69% for predicting no change", "least_change_taken_as_resolved": "17%"}}}, "atoms_in_the_cell": {"N": 34, "O": 26, "Si": 35, "Sr": 7}, "density_g_per_cm3": 3.235, "youngs_modulus_gpa": 143.577, "mean_coordination": 4.5, "mean_bond_length_angstrom": 1.957, "formation_energy_ev_per_atom": -1.917, "static_dielectric_constant": 9.331, "refractive_index": 1.838, "tauc_gap_ev": 5.036, "bulk_modulus_gpa": 95.791, "shear_modulus_gpa": 57.422, "electronic_dielectric_constant": 3.3, "hse06_gap_between_levels_at_gamma_ev": 4.345, "failures": [], "structure_from_the_learned_potential": {"cubic_cell_side_angstrom": 10.847, "positions_angstrom": {"N": [[10.134, 1.765, 6.751], [2.557, 3.979, 7.086], [1.284, 6.761, 3.299], [9.19, 3.692, 4.908], [2.955, 4.622, 4.009], [7.98, 8.533, 6.03], [2.684, 10.378, 8.385], [9.167, 6.078, 3.817], [4.25, 8.08, 8.568], [9.457, 10.083, 2.241], [0.252, 4.121, 2.866], [8.967, 7.749, 0.455], [3.021, 6.163, 9.984], [1.905, 5.074, 1.299], [9.315, 1.883, 2.978], [2.732, 6.618, 6.361], [7.295, 2.261, 6.645], [5.066, 7.678, 0.754], [5.775, 5.942, 10.032], [2.168, 0.774, 0.145], [3.206, 3.448, 10.156], [5.488, 7.057, 6.334], [4.527, 5.007, 1.453], [7.375, 5.828, 1.579], [8.356, 10.846, 7.778], [2.546, 9.015, 10.694], [7.681, 8.217, 3.084], [10.708, 6.297, 5.77], [8.231, 4.92, 9.91], [10.651, 0.006, 4.416], [7.56, 5.774, 5.881], [7.796, 0.004, 4.644], [3.614, 9.179, 6.084], [10.822, 0.13, 9.108]], "O": [[1.494, 9.832, 2.284], [6.926, 9.813, 1.113], [4.63, 2.48, 7.823], [7.532, 6.982, 8.259], [1.917, 2.006, 8.589], [5.733, 9.076, 4.474], [10.16, 5.292, 0.564], [6.724, 2.574, 9.363], [4.154, 10.07, 1.723], [0.755, 2.406, 4.661], [4.249, 0.318, 4.352], [9.215, 4.385, 7.182], [1.054, 8.698, 6.776], [8.122, 2.62, 0.686], [4.982, 10.05, 10.137], [5.846, 10.792, 6.512], [0.516, 6.716, 8.348], [5.192, 3.116, 3.461], [6.114, 6.081, 3.776], [4.783, 4.637, 5.715], [0.734, 2.94, 0.367], [6.349, 4.544, 7.865], [3.103, 2.722, 1.919], [9.311, 2.376, 9.211], [10.502, 8.466, 4.016], [1.719, 0.419, 6.144]], "Si": [[9.161, 0.387, 3.658], [7.403, 9.105, 4.567], [8.893, 2.975, 6.405], [4.057, 3.918, 2.729], [8.306, 8.859, 1.62], [9.633, 0.972, 8.235], [8.076, 3.16, 10.056], [1.64, 5.175, 3.055], [0.356, 1.107, 5.56], [10.246, 3.013, 3.794], [5.96, 5.695, 5.372], [3.174, 3.085, 8.389], [0.095, 9.727, 3.167], [4.423, 6.998, 9.897], [1.596, 0.531, 9.268], [8.652, 6.045, 0.417], [7.177, 7.258, 6.666], [1.041, 6.997, 6.845], [3.166, 5.003, 5.893], [4.04, 7.688, 6.901], [6.989, 5.572, 8.947], [5.366, 9.372, 0.732], [3.606, 9.419, 9.429], [10.662, 6.878, 4.108], [4.868, 10.146, 5.364], [7.405, 0.468, 6.466], [0.395, 4.298, 1.222], [5.809, 6.062, 0.91], [2.601, 10.166, 1.03], [3.245, 4.954, 0.217], [2.225, 9.863, 6.825], [6.22, 2.92, 7.859], [2.408, 2.433, 0.458], [9.184, 5.321, 5.49], [7.663, 6.498, 3.162]], "Sr": [[9.975, 1.075, 0.586], [9.497, 8.71, 8.152], [3.71, 7.85, 3.319], [6.703, 1.723, 2.439], [3.457, 2.22, 5.185], [0.288, 4.22, 8.499], [0.941, 7.268, 0.015]]}}, "structure_relaxed_by_dft": {"cubic_cell_side_angstrom": 10.85, "positions_angstrom": {"N": [[10.137, 1.768, 6.745], [2.561, 3.974, 7.086], [1.299, 6.767, 3.309], [9.196, 3.701, 4.907], [2.951, 4.61, 4.013], [7.964, 8.551, 6.05], [2.689, 10.392, 8.392], [9.179, 6.088, 3.832], [4.257, 8.082, 8.577], [9.471, 10.078, 2.248], [0.242, 4.136, 2.856], [8.969, 7.754, 0.447], [3.023, 6.16, 9.995], [1.906, 5.067, 1.294], [9.32, 1.889, 2.969], [2.725, 6.617, 6.369], [7.295, 2.259, 6.637], [5.075, 7.685, 0.757], [5.769, 5.931, 10.046], [2.156, 0.772, 0.147], [3.215, 3.438, 10.157], [5.475, 7.047, 6.327], [4.536, 4.993, 1.461], [7.392, 5.829, 1.577], [8.349, 10.849, 7.778], [2.577, 9.018, 10.702], [7.695, 8.219, 3.091], [10.714, 6.303, 5.78], [8.226, 4.92, 9.905], [10.672, 0.025, 4.4], [7.558, 5.787, 5.88], [7.803, 0.005, 4.641], [3.614, 9.177, 6.098], [10.817, 0.127, 9.111]], "O": [[1.518, 9.815, 2.297], [6.937, 9.817, 1.12], [4.626, 2.461, 7.82], [7.498, 6.983, 8.265], [1.902, 2.012, 8.59], [5.737, 9.08, 4.473], [10.162, 5.297, 0.541], [6.727, 2.573, 9.361], [4.166, 10.09, 1.715], [0.754, 2.424, 4.656], [4.195, 0.281, 4.341], [9.21, 4.39, 7.187], [1.061, 8.704, 6.797], [8.135, 2.627, 0.681], [5.002, 10.062, 10.135], [5.835, 10.811, 6.494], [0.509, 6.714, 8.362], [5.186, 3.093, 3.476], [6.131, 6.06, 3.765], [4.782, 4.633, 5.709], [0.733, 2.942, 0.36], [6.336, 4.535, 7.862], [3.11, 2.715, 1.917], [9.318, 2.376, 9.206], [10.519, 8.474, 4.041], [1.72, 0.429, 6.152]], "Si": [[9.169, 0.395, 3.657], [7.411, 9.109, 4.572], [8.892, 2.979, 6.401], [4.06, 3.91, 2.737], [8.315, 8.865, 1.623], [9.633, 0.968, 8.225], [8.082, 3.165, 10.049], [1.642, 5.177, 3.052], [0.362, 1.121, 5.555], [10.245, 3.027, 3.785], [5.963, 5.69, 5.367], [3.173, 3.084, 8.393], [0.102, 9.73, 3.176], [4.425, 6.999, 9.907], [1.589, 0.537, 9.268], [8.654, 6.047, 0.401], [7.163, 7.263, 6.667], [1.039, 7.001, 6.855], [3.161, 5.002, 5.889], [4.036, 7.681, 6.911], [6.97, 5.564, 8.95], [5.377, 9.377, 0.73], [3.624, 9.436, 9.425], [10.676, 6.883, 4.118], [4.856, 10.14, 5.362], [7.406, 0.46, 6.458], [0.391, 4.304, 1.215], [5.813, 6.061, 0.923], [2.608, 10.174, 1.034], [3.256, 4.945, 0.218], [2.23, 9.874, 6.833], [6.219, 2.908, 7.852], [2.407, 2.431, 0.457], [9.188, 5.332, 5.5], [7.678, 6.5, 3.161]], "Sr": [[9.972, 1.072, 0.581], [9.455, 8.693, 8.205], [3.685, 7.905, 3.329], [6.711, 1.734, 2.426], [3.485, 2.21, 5.203], [0.284, 4.216, 8.505], [0.952, 7.273, 10.844]]}}, "run_times": ["melt and quench on the learned potential PET-MAD-S 1.6 (with VASP's single points, to correct its pressure), 6 runs (100 to 102 atoms): 5,305 to 8,154 s each on 4 vCPUs (AMD EPYC).", "r²SCAN+rVV10 relaxation in VASP, 6 runs (100 to 102 atoms): 399 to 1,129 s each on 16 vCPUs (AMD EPYC).", "r²SCAN response to a field in VASP, 4 runs (100 to 102 atoms): 742 to 1,281 s each on 16 vCPUs (AMD EPYC, Intel Xeon).", "r²SCAN+rVV10 force constants in VASP, 4 runs (100 to 102 atoms): 512 to 642 s each on 16 vCPUs (AMD EPYC, Intel Xeon).", "r²SCAN+rVV10 elastic constants in VASP, 6 runs (100 to 102 atoms): 845 to 1,107 s each on 16 vCPUs (AMD EPYC, Intel Xeon).", "HSE06 levels in VASP, 4 runs (100 to 102 atoms): 105 to 164 s each on 16 vCPUs (AMD EPYC, Intel Xeon).", "r²SCAN optical spectrum in VASP, 4 runs (100 to 102 atoms): 465 to 1,091 s each on 16 vCPUs (AMD EPYC, Intel Xeon)."]}